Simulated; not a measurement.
{"formula": "Ni8RuSe8", "space_group": "Fm-3m", "property": "magnetic moments under pressure", "method": {"name": "r²SCAN, from cells of slightly less and more volume with the shape and atoms relaxed, at 0 K", "program": "dft", "known_error": "In our tests of r²SCAN on three strongly magnetic metals, the net moment's fall with pressure was within 12% of the measured one in two of them, but three times too small in YFe₂, and in 29 crystals whose d ln m/d ln V was 1 or more, another meta-GGA found no magnetic order in half, and typically differed by a factor of two in the rest."}, "caution": "The crystal's structure or ground state is in some doubt; see the notes after the results.", "structure": {"cell": {"a": 10.445}, "sites": [["Ni", "32f", 0.3768, 0.3768, 0.3768], ["Ru", "4a", 0, 0, 0], ["Se", "8c", 0.25, 0.25, 0.25], ["Se", "24e", 0.2385, 0, 0]], "relaxed_in": "r²SCAN", "starting_structure": "a guess, made by putting other elements into another crystal's structure, and relaxing or resizing it with learned potentials"}, "values": {"log_moment_slope_with_log_volume": null, "hydrostatic_bulk_modulus_GPa": 115}, "ground_state": {"method": "r²SCAN", "program": "dft", "energy_above_hull_meV_per_atom": 0, "magnetic_order": "ferromagnetic", "kind_of_order_is_decided_in_this_method": false}, "notes_on_the_results": {"notes": ["With 2% less and more volume (steps of 0.02 in ln V), and the shape and atoms relaxed, in the same magnetic order, the pressure changes by +2.42 and −2.16 GPa, which is a bulk modulus of 115 GPa.", "The moments are too weak for a slope, at 0.029 μB per atom. From the squeezed cell to the stretched one, the integral of the spin density's size is 0.000, 0.029 and 0.063 μB per atom.", "The remaining notes are on the crystal's structure and ground state.", "The magnetic order is undecided, since the lowest states are too close to rank with confidence. DFT often gives a metal weak moments that the real one lacks, so this one's may not be real."]}, "run_times": {"this_property": ["r²SCAN relaxation in a fixed cell, 4 runs (17 atoms, 7×7×7 k-mesh, spin-polarised, 3 steps): 48 to 74 s each on 16 vCPUs (Intel Xeon), summing to 3.9 min."]}}